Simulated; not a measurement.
{"formula": "ScTiSi", "space_group": "P-62m", "property": "orbital make-up of the electronic states", "method": {"name": "r²SCAN, with Löwdin's projections of the states", "program": "our DFT code", "known_error": "In our tests on 61 crystals, our DFT code and VASP agreed within 0.05 eV on a centre and 1 point on a share nine times in ten, but another choice of orbitals often changes a share by 10 to 60% of itself, and typically moves a centre by 0.1 eV, or by 0.3 for an early metal's d and 0.7 for a metal's p."}, "notes": ["Our DFT code projects the states on free atoms' orbitals, made orthogonal by Löwdin's method, and our own script averages over energy, so counts and shares are approximate.", "A shell's centre is the mean energy of the middle 80% of its filled states, over all its element's atoms, and its marks are the means around their 10% and 90% points. Its count includes its share of the bonds, so a formally empty shell has one too.", "Energies are from the Fermi level, and states are counted down to −17 eV. A shell may have gaps between its marks, so its centre is a mean and needn't be a level. Weight in a distant band can pull a mark far out, and the centre too.", "Densities of states are of both spins, and are converged to about 5%, except beside narrow peaks and in dips. Those at the Fermi level are averaged over about 0.1 eV, so beside a steep edge they take in its tail.", "The rest of the states lies in shells that aren't named, such as most elements' outer s, or in no orbital, as between the atoms. Most metals' empty p shells aren't projected on, so their neighbours' counts and shares take in part of that weight.", "The d shell of Sc is wide enough to take in part of the neighbours' states, so its weight in the filled states and at the Fermi level can be too high.", "The remaining notes are on the crystal's structure and ground state.", "r²SCAN can give a metal moments that are too large, or that the real one lacks, and can choose the wrong order."], "caution": "The crystal's structure or ground state is in some doubt; see the notes after the results.", "values": {"filled_shells": {"Sc 3d": {"electrons_per_atom": 1.9, "centre_eV": -1.47, "lower_mark_eV": -5.0, "upper_mark_eV": -0.2}, "Ti 3d": {"electrons_per_atom": 2.9, "centre_eV": -1.33, "lower_mark_eV": -4.0, "upper_mark_eV": -0.2}, "Si 3p": {"electrons_per_atom": 3.4, "centre_eV": -2.53, "lower_mark_eV": -4.1, "upper_mark_eV": -1.2}}, "states_at_the_fermi_level_per_eV_per_atom": 0.74, "mean_states_per_eV_per_atom_in_ranges_from_the_fermi_level": {"−1.5 to 0 eV": 0.79, "−0.3 to 0 eV": 1.08, "0 to 0.3 eV": 0.61, "0 to 1.5 eV": 0.85}, "shares_at_the_fermi_level_percent": {"Ti 3d": 53, "Sc 3d": 30, "Si 3p": 7, "the rest": 10}, "states_at_the_fermi_level_per_eV_per_atom_of_its_element": {"Sc 3d": 0.66, "Ti 3d": 1.19, "Si 3p": 0.16}}, "structure": {"cell": {"a": 6.976, "c": 3.836}, "sites": [["Sc", "3f", 0.4077, 0, 0], ["Ti", "3g", 0.753, 0, 0.5], ["Si", "1a", 0, 0, 0], ["Si", "2d", "1/3", "2/3", 0.5]], "relaxed_in": "r²SCAN", "starting_structure": "a calculated one from the Alexandria database"}, "ground_state": {"method": "r²SCAN", "program": "our DFT code", "energy_above_hull_meV_per_atom": 65, "magnetic_order": "ferromagnetic"}, "notes_on_the_results": {"notes": ["Within 1.5 eV of the Fermi level the density of states, per eV and atom and averaged over about 0.1 eV, is highest (1.20) at −0.30 eV. It stays above half of that from −1.03 to +0.08 eV. Within 1.5 eV of the Fermi level it is lowest (0.28) at −1.20 eV.", "The remaining notes are on the crystal's structure and ground state.", "The crystal lies 65 meV per atom above another structure of this formula, one built by analogy with a form of LuTiSi, in space group P4/nmm."]}, "run_times": {"this_property": ["Our DFT code, r²SCAN single point with density of states (9 atoms, 324 k-points, 2,057-point k-mesh for the density of states, spin-polarised): 26 s on 16 vCPUs (AMD EPYC)."]}}